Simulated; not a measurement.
{"formula": "RbBa2Cr2Cl11", "space_group": "I4/mmm", "property": "magnetic ground state among collinear orders", "method": {"name": "r²SCAN+U+rVV10 (U = 1 eV on Cr)", "program": "dft", "known_error": "On oxides and halides with a U in our tests, it told rightly whether a magnet has a net moment or is an antiferromagnet in 158 of 184, missed measured ordered moments by 0.3 μB on average, and gave an order to 10 of 11 that really have none. Its competing phases and elements may have used any of our builds. Put on one zero, their energies agreed within 0.13 meV per atom in nine of ten, but about one magnetic run in fifty ended in another state."}, "notes": ["The moments are spins alone, and a site's is that within a sphere whose radius is about 0.4 of its atom's shortest bond.", "In our tests on five chlorides and bromides, the gap in r²SCAN with a U was up to 1.5 eV too narrow."], "caution": "Some of these results are doubtful; see the notes after them.", "structure": {"cell": {"a": 6.886, "c": 18.611}, "sites": [["Rb", "2a", 0, 0, 0], ["Ba", "4d", 0, 0.5, 0.25], ["Cr", "4e", 0, 0, 0.3738], ["Cl", "2b", 0, 0, 0.5], ["Cl", "4e", 0, 0, 0.2491], ["Cl", "16m", 0.2409, 0.2409, 0.3695]], "relaxed_in": "r²SCAN+U+rVV10 (U = 1 eV on Cr)", "starting_structure": "a calculated one, made by putting other elements into a structure from the Materials Project or the Crystallography Open Database and relaxing it with the learned potential PET-OMat"}, "values": {"magnetic_order": "antiferromagnetic", "kind_of_order_is_decided_in_this_method": true, "net_moment_μB_per_formula_unit": 0.0, "site_moments_μB": {"Cr": [2.71, -2.71]}, "list_of_orders": [{"order": "spins opposed in all of the Cr–Cr pairs at 4.70 Å, half at 6.70 Å and all at 6.89 Å", "energy_meV_per_magnetic_atom": -13.0}, {"order": "the ground state's order (spins opposed in all of the Cr–Cr pairs at 4.70 Å, all at 6.70 Å and none at 6.89 Å)", "energy_meV_per_magnetic_atom": -13.0}, {"order": "spins opposed in all of the Cr–Cr pairs at 4.70 Å, half at 6.70 Å and half at 6.89 Å", "energy_meV_per_magnetic_atom": -12.5}, {"order": "spins opposed in all of the Cr–Cr pairs at 4.70 Å, none at 6.70 Å and none at 6.89 Å", "energy_meV_per_magnetic_atom": -11.1}, {"order": "parallel spins", "energy_meV_per_magnetic_atom": 0}]}, "ground_state": {"method": "r²SCAN+U+rVV10", "program": "dft", "energy_above_hull_meV_per_atom": 23}, "notes_on_the_results": {"notes": ["By their coarse meshes of k-points, the list's energies can be several meV off.", "Spins are opposed in all of the Cr–Cr pairs at 4.70 Å and in all at 6.70 Å. The spins form alternating (001) layers, 4.7 Å apart. The pairs that Cl bridges at over 140° are Cr–Cl–Cr at 4.70 Å (180°), all opposed.", "This is the lowest state found from nine collinear starts. The list's distances and energies, per Cr, are from rougher runs with fewer k-points, on the structure relaxed from parallel spins. With the full k-points, and relaxed only where that promised a gain, this state lies 12.9 meV per Cr below parallel spins. Relaxing this order promised next to no gain, so its structure is the one to which the parallel start relaxed. The list leaves out further states, from −1.9 up."]}}